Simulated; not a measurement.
{"material": "amorphous C₅₂H₄₈ at 1.716 g/cm³", "family": "covalent amorphous films", "design": {"base": "C", "second": "H", "second_percent": 48, "third": null, "third_percent": 0, "fourth": null, "fourth_percent": 0, "packing": 75}, "nominal_atomic_percent": {"C": 52.0, "H": 48.0}, "method": "One cell of this glass, which learned potentials quenched from the melt and DFT then relaxed. One cell's values scatter about the glass's. Springs hindered gas molecules from forming while it was hot, and where there is Si they also hinder any O from bonding to C or H. The density is an input. So fast a quench leaves far more dangling bonds than a real film has, and the composition may really crystallise or unmix. VASP then calculated the cells in r²SCAN+rVV10 at one k-point, without spin. A cell counts as relaxed if no force is over 0.15 eV/Å. A learned potential proposes how the ions follow a strain or a field, and directions in which it slides are pinned. That can leave one cell's modulus a fifth too high. The moduli are Voigt's averages, an upper bound. Neighbours are counted within 0.4 Å of the sum of their covalent radii but not across four-membered rings, and their means are over the atoms other than hydrogen. The mean bond length averages each kind of bond's median, and leaves out bonds to hydrogen. The formation energy is from the elements' crystals and molecules, whose runs had their own cutoff and k-meshes, with no correction. The electrons' responses are plain r²SCAN's. The spectrum is of independent electrons on a finer mesh, with the empty bands raised by HSE06's shift. The index is at 633 nm, from ε∞ in a finite field, with that spectrum's dispersion. A defect's absorption can pull a cell's index below √ε∞.", "check_against_measurements": {"summary": "Against measurements on deposited films, at their measured densities, this method's mean error, and its root-mean-square error in a change, were: Young's modulus 15% high and 31% (9 cases, and 4 with no value); index 31% high and 76% (10 cases, and 7 with no value); dielectric constant κ 4% low and 23% (13 cases, and 1 with no value). Over amorphous materials of all sorts, they were 1% high and 2% for 50 bond lengths, and 1% high and 13% for 53 coordination numbers. The index did no better than predicting no change. No formation energy or thermal conductivity was compared.", "properties": {"Young's modulus": {"bar": "missed, with an error in a change of 31%, against a bar of 22% and 143% for predicting no change", "least_change_taken_as_resolved": "37%"}, "dielectric constant κ": {"bar": "missed, with an error in a change of 23%, against a bar of 15% and 40% for predicting no change", "least_change_taken_as_resolved": "27%"}, "mean bond length": {"bar": "missed, with an error in a change of 2.7% among films, against a bar of 2% and 22% for predicting no change", "least_change_taken_as_resolved": "4%"}, "mean coordination number": {"bar": "missed, with an error in a change of 13% (15% among films), against a bar of 10% and 69% for predicting no change", "least_change_taken_as_resolved": "17%"}}, "failed": {"refractive index": "an error in a change of 76%, against a bar of 3.5% and 18% for predicting no change"}}, "atoms_in_the_cell": {"C": 78, "H": 72}, "density_g_per_cm3": 1.716, "youngs_modulus_gpa": 92.545, "mean_coordination": 3.462, "mean_bond_length_angstrom": 1.463, "formation_energy_ev_per_atom": 0.074, "pressure_gpa": 7.95, "bulk_modulus_gpa": 80.723, "shear_modulus_gpa": 35.352, "hse06_gap_between_levels_at_gamma_ev": 0.39, "failures": ["It gave no response to a field. Its gap in r²SCAN is under 0.25 eV, which is too narrow for a finite field."], "structure_from_the_learned_potential": {"cubic_cell_side_angstrom": 9.922, "positions_angstrom": {"C": [[6.058, 0.908, 7.244], [3.841, 1.244, 2.732], [0.752, 1.418, 5.548], [4.025, 8.8, 5.418], [0.885, 2.348, 6.589], [4.096, 1.507, 8.538], [1.766, 0.383, 3.591], [8.783, 6.165, 4.211], [0.158, 6.212, 4.991], [2.828, 3.396, 5.495], [3.186, 8.128, 6.363], [6.446, 7.644, 2.138], [5.287, 7.282, 6.527], [1.924, 8.197, 1.759], [9.873, 6.632, 6.38], [6.539, 1.026, 1.178], [3.437, 6.247, 7.944], [4.585, 0.594, 7.485], [2.743, 7.331, 2.695], [4.489, 5.294, 8.404], [7.489, 6.23, 6.252], [3.142, 9.766, 0.202], [2.64, 9.472, 1.433], [8.356, 0.85, 6.24], [9.003, 4.455, 1.092], [3.973, 7.266, 7.06], [3.687, 4.528, 5.026], [1.49, 4.459, 1.842], [7.266, 3.115, 2.119], [6.823, 4.721, 8.626], [9.26, 5.734, 0.33], [8.185, 4.058, 5.43], [6.491, 9.057, 2.694], [0.227, 2.402, 1.981], [7.721, 5.444, 5.024], [9.481, 0.62, 5.393], [9.465, 9.05, 1.341], [0.645, 9.464, 3.492], [1.818, 1.319, 4.632], [1.76, 8.291, 6.674], [8.878, 9.622, 8.98], [0.831, 3.306, 9.663], [1.655, 4.501, 7.428], [6.535, 1.418, 3.71], [2.2, 5.81, 7.114], [5.802, 5.356, 7.902], [0.753, 4.49, 8.575], [6.187, 6.298, 6.852], [6.811, 1.863, 2.288], [9.505, 9.612, 4.337], [7.05, 0.047, 6.401], [6.212, 9.844, 3.888], [4.26, 4.605, 9.586], [0.554, 8.518, 2.351], [6.355, 9.625, 1.446], [5.319, 8.38, 5.584], [7.74, 3.589, 0.808], [1.856, 3.433, 6.555], [6.136, 7.872, 9.415], [9.76, 2.409, 7.478], [5.29, 4.062, 0.403], [0.274, 5.699, 9.128], [6.53, 9.143, 5.196], [4.037, 2.003, 3.851], [0.722, 7.005, 8.641], [5.856, 8.342, 0.867], [0.397, 3.654, 1.146], [8.56, 1.796, 7.214], [5.749, 6.423, 2.693], [3.539, 1.153, 9.71], [6.611, 4.152, 9.872], [0.044, 9.715, 0.082], [2.729, 0.431, 2.556], [1.138, 6.953, 7.205], [9.739, 3.263, 8.628], [5.435, 2.342, 4.274], [2.908, 2.244, 4.708], [8.591, 6.768, 6.874]], "H": [[7.068, 7.321, 9.335], [5.743, 3.349, 3.998], [5.251, 6.592, 3.646], [0.075, 2.677, 3.026], [3.251, 4.577, 0.049], [5.349, 7.2, 9.126], [4.003, 0.765, 6.579], [8.322, 8.702, 9.105], [8.748, 3.503, 8.932], [3.681, 9.62, 4.819], [4.254, 2.563, 8.358], [4.41, 4.909, 5.745], [6.792, 5.357, 4.483], [2.514, 5.823, 6.093], [9.271, 9.657, 7.976], [7.475, 7.361, 1.893], [7.379, 3.517, 5.914], [0.34, 0.823, 0.235], [8.063, 2.671, 0.306], [1.61, 9.076, 7.431], [8.955, 5.68, 3.261], [0.874, 6.899, 4.531], [5.116, 9.817, 3.832], [5.078, 3.597, 1.356], [0.151, 7.578, 2.731], [8.541, 3.467, 4.584], [3.061, 6.673, 8.88], [8.154, 0.494, 9.108], [4.437, 9.48, 7.765], [8.851, 8.213, 1.019], [1.14, 1.825, 1.923], [8.425, 7.252, 7.816], [6.108, 1.95, 6.928], [9.864, 7.728, 8.812], [1.758, 5.365, 1.303], [4.631, 1.147, 2.012], [0.651, 5.228, 4.948], [3.156, 8.977, 9.378], [9.005, 4.137, 6.134], [7.314, 8.403, 5.027], [6.453, 5.608, 2.791], [5.019, 6.066, 1.974], [9.663, 6.464, 1.043], [6.424, 1.446, 0.192], [3.324, 1.955, 0.484], [6.155, 8.692, 8.704], [7.817, 4.835, 8.222], [5.444, 2.331, 5.361], [1.206, 8.625, 5.802], [7.414, 3.747, 2.98], [0.932, 9.233, 9.629], [8.431, 7.168, 3.986], [1.714, 2.7, 9.515], [7.436, 1.641, 4.279], [2.119, 6.586, 3.175], [8.322, 6.206, 0.012], [7.774, 2.084, 7.883], [1.56, 7.384, 9.228], [7.337, 9.16, 7.082], [2.39, 3.849, 1.959], [4.777, 8.358, 1.012], [8.639, 9.006, 4.149], [3.253, 7.898, 3.47], [9.317, 1.782, 1.677], [1.168, 4.736, 2.847], [1.768, 7.625, 0.853], [6.487, 0.912, 8.243], [3.082, 5.375, 4.699], [8.838, 4.771, 2.111], [8.77, 9.71, 1.85], [4.212, 4.239, 4.129], [3.485, 6.798, 2.12]]}}, "structure_relaxed_by_dft": {"cubic_cell_side_angstrom": 9.922, "positions_angstrom": {"C": [[6.061, 0.924, 7.246], [3.848, 1.264, 2.718], [0.776, 1.393, 5.553], [4.027, 8.794, 5.44], [0.926, 2.31, 6.612], [4.072, 1.558, 8.496], [1.797, 0.363, 3.592], [8.78, 6.202, 4.228], [0.154, 6.225, 5.014], [2.842, 3.382, 5.516], [3.179, 8.136, 6.396], [6.46, 7.63, 2.146], [5.277, 7.275, 6.548], [1.956, 8.202, 1.739], [9.868, 6.597, 6.435], [6.541, 1.019, 1.192], [3.428, 6.247, 7.973], [4.573, 0.643, 7.447], [2.782, 7.332, 2.673], [4.478, 5.295, 8.441], [7.481, 6.216, 6.281], [3.163, 9.788, 0.175], [2.663, 9.485, 1.407], [8.362, 0.851, 6.223], [8.998, 4.45, 1.104], [3.96, 7.277, 7.098], [3.656, 4.545, 5.0], [1.474, 4.495, 1.851], [7.263, 3.112, 2.13], [6.815, 4.706, 8.634], [9.236, 5.731, 0.337], [8.143, 4.059, 5.383], [6.454, 9.048, 2.716], [0.242, 2.408, 1.997], [7.704, 5.468, 5.014], [9.494, 0.613, 5.382], [9.488, 9.045, 1.311], [0.665, 9.456, 3.481], [1.84, 1.302, 4.631], [1.749, 8.277, 6.691], [8.876, 9.619, 8.956], [0.838, 3.306, 9.676], [1.699, 4.461, 7.484], [6.544, 1.42, 3.73], [2.198, 5.785, 7.145], [5.788, 5.351, 7.934], [0.814, 4.473, 8.621], [6.159, 6.295, 6.879], [6.813, 1.858, 2.307], [9.507, 9.622, 4.305], [7.049, 0.053, 6.398], [6.182, 9.853, 3.906], [4.249, 4.579, 9.607], [0.58, 8.518, 2.326], [6.342, 9.613, 1.466], [5.317, 8.368, 5.597], [7.741, 3.571, 0.811], [1.898, 3.394, 6.594], [6.114, 7.908, 9.392], [9.778, 2.394, 7.479], [5.286, 4.016, 0.404], [0.254, 5.689, 9.12], [6.526, 9.144, 5.202], [4.045, 2.018, 3.848], [0.726, 6.997, 8.664], [5.877, 8.335, 0.873], [0.394, 3.661, 1.161], [8.567, 1.801, 7.194], [5.775, 6.369, 2.641], [3.545, 1.186, 9.678], [6.608, 4.119, 9.878], [0.055, 9.728, 0.051], [2.748, 0.435, 2.541], [1.141, 6.931, 7.233], [9.755, 3.221, 8.642], [5.445, 2.347, 4.305], [2.916, 2.244, 4.703], [8.583, 6.671, 6.953]], "H": [[7.035, 7.348, 9.254], [5.758, 3.367, 4.087], [5.252, 6.498, 3.59], [0.074, 2.678, 3.045], [3.242, 4.542, 0.079], [5.303, 7.266, 9.09], [4.015, 0.831, 6.525], [8.327, 8.694, 9.098], [8.768, 3.508, 8.915], [3.69, 9.613, 4.832], [4.199, 2.618, 8.298], [4.381, 4.968, 5.696], [6.769, 5.421, 4.467], [2.516, 5.799, 6.124], [9.267, 9.632, 7.946], [7.508, 7.381, 1.929], [7.331, 3.527, 5.877], [0.348, 0.84, 0.205], [8.083, 2.657, 0.312], [1.578, 9.049, 7.458], [8.949, 5.743, 3.257], [0.871, 6.927, 4.573], [5.088, 9.898, 3.882], [5.079, 3.532, 1.352], [0.178, 7.571, 2.702], [8.467, 3.472, 4.518], [3.046, 6.674, 8.909], [8.145, 0.49, 9.08], [4.4, 9.535, 7.74], [8.893, 8.197, 0.972], [1.166, 1.843, 1.941], [8.428, 7.093, 7.932], [6.141, 1.973, 6.949], [9.882, 7.74, 8.822], [1.726, 5.4, 1.295], [4.645, 1.169, 1.998], [0.647, 5.239, 4.969], [3.162, 9.007, 9.336], [8.977, 4.106, 6.078], [7.324, 8.422, 5.02], [6.492, 5.558, 2.725], [5.062, 6.028, 1.893], [9.642, 6.462, 1.051], [6.426, 1.441, 0.203], [3.329, 1.978, 0.469], [6.126, 8.766, 8.723], [7.809, 4.818, 8.223], [5.423, 2.294, 5.394], [1.195, 8.613, 5.816], [7.37, 3.778, 2.973], [0.945, 9.249, 9.59], [8.442, 7.218, 4.031], [1.716, 2.681, 9.557], [7.455, 1.636, 4.292], [2.159, 6.608, 3.193], [8.281, 6.177, 0.027], [7.775, 2.087, 7.861], [1.57, 7.358, 9.257], [7.349, 9.17, 7.087], [2.387, 3.903, 1.983], [4.794, 8.335, 1.032], [8.617, 9.063, 4.072], [3.328, 7.909, 3.42], [9.344, 1.771, 1.684], [1.137, 4.781, 2.851], [1.795, 7.63, 0.83], [6.464, 0.901, 8.26], [3.01, 5.36, 4.66], [8.831, 4.762, 2.129], [8.776, 9.69, 1.824], [4.177, 4.254, 4.097], [3.501, 6.767, 2.092]]}}, "run_times": ["melt and quenches on learned NEPs in LAMMPS, and an anneal on PET-MAD-S 1.6, 6 runs (150 atoms): 9,302 to 12,855 s each on 4 vCPUs (AMD EPYC).", "r²SCAN+rVV10 relaxation in VASP, 4 runs (150 atoms): 859 to 1,736 s each on 16 vCPUs (AMD EPYC, Intel Xeon).", "a step, with no result, 3 runs: 42 to 99 s each on 16 vCPUs (AMD EPYC, Intel Xeon).", "r²SCAN+rVV10 elastic constants in VASP, 4 runs (150 atoms): 851 to 2,537 s each on 16 vCPUs (AMD EPYC).", "HSE06 levels in VASP, 3 runs (150 atoms): 113 to 776 s each on 16 vCPUs (AMD EPYC, Intel Xeon).", "r²SCAN optical spectrum in VASP, 3 runs (150 atoms): 372 to 754 s each on 16 vCPUs (AMD EPYC, Intel Xeon)."]}